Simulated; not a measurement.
{"subject": "A step of wet etching: the Si–O bond of Si(OSiH₃)F₂–OSiH₃, attacked in water by water, helped by H₂SO₄, with 3 further water molecules", "context": "The cluster is a free molecule that stands for one site of SiO₂, with no lattice to hold it. The etchant is met in hot sulfuric acid. Clusters and etchants are crossed systematically, so this needn't be a workable etch, and one step's rate isn't a film's etch rate.", "cluster_smiles": "F[Si:1](F)(O[SiH3])[O:2][SiH3]", "etchant_smiles": "[OH2:3].OS(O)(=O)=O", "numbered_atoms": "1 is the centre, 2 leaves it, and 3 or an atom like it attacks. Protons on N, O, S and halogens are free to move, so the names are of the starting forms.", "total_charge": 0, "method": {"search": "A learned potential (OrbMol-v2), with a correction for the solvent that we fitted to DFT, searched at random for the complexes, intermediates and saddles, with protons passing directly or by way of the other molecules. It kept only paths on which the named etchant breaks the named bond, though a water may bind the centre too, and which leave the cluster's other bonds whole. So an attack by another of the molecules, on another bond or on a capping group may be faster. Most of that search ran on a quicker network that we taught to copy the potential, which then refined the lowest. All structures are closed shells, so no path by way of radicals, or of the solid's own electrons and holes, was searched.", "structures_and_vibrations": "B3LYP-D4 in PySCF, in a C-PCM continuum of water with SMD's radii (but at least 2 Å for metals), then converged the lowest candidates, followed each saddle downhill to both its ends by relaxations in short steps, and gave the vibrations, by differences of its forces. Its basis is def2-SVP on H to F, and def2-TZVP on heavier atoms without the main groups' f functions, with diffuse functions on N, chalcogens and halogens. Every structure, vibration and energy here is from DFT or beyond. ", "energies": "Final energies are single points by PySCF, in the def2-TZVPD basis with density fitting, in SMD's continuum of water at 25 °C, with SMD18's radii for Br and I and at least 2 Å for each metal. Elements past Kr have def2's scalar-relativistic core potentials, and there is no other relativity, no spin–orbit coupling and no counterpoise correction. The second continuum is C-PCM, with 1.2 times the van der Waals radii (1.32 Å for H, and at least 2.4 Å for metals) and no surface tensions. The values in a vacuum are on the same structures. There most ions with two or more negative charges don't bind their last electrons, which only the basis holds in. CCSD(T) is a composite estimate of its basis limit in a vacuum, with ωB97M-V's solvation energy added: Hartree–Fock in quadruple zeta, MP2's correlation extrapolated from triple and quadruple zeta (both by PySCF), and Psi4's DLPNO-CCSD(T) less its local MP2 in triple zeta, with its normal cut-offs, but for a tight one on pairs and looser ones on triples. The bases are jun-cc-pV(n+d)Z for H, B to F and Al to Cl, cc-pwCVnZ for the d block, and aug-cc-pwCVnZ less its highest diffuse shell for the heavier p block, with core potentials from Cu on. The d block's outer cores and the heavier p block's d shells are correlated, and other cores are frozen. On 14 small reactions of ours, the local approximation was 0.014 eV (0.6% of their mean size) from canonical CCSD(T) on average, and at most 0.04 eV (3%), and bound every complex a little too weakly.", "charges_and_bond_orders": "Charges, Wiberg's bond orders (both in intrinsic atomic orbitals) and frontier levels are ωB97M-V's in SMD. Atoms are numbered by their lines in that point's own structure, and angles are in degrees.", "free_energies": "A free energy adds to each method's energy the zero-point and thermal terms of a rigid rotor and harmonic oscillator, with Grimme's free-rotor entropy for soft modes, at 1 mol/L. Each state is the lowest arrangement that was found for it, with no symmetry number or entropy of conformers, so values are for one bond. Changes of conformer and of hydrogen bonds, the moves of protons away from an intermediate's centre or within the reactants' and products' complexes, and a metal's uptake of water are all taken to be fast.", "barriers_and_rates": "The barrier is the largest rise in free energy along the path, from the separate reactants, their complex, or any intermediate that is reached before that rise's top. B3LYP-D4, with estimated thermal terms, judges which minima off the path are so reached. But where such a minimum seemed deep enough to raise the barrier, and its way in lay within about 30 kJ/mol of that top, ωB97M-V at 25 °C settles it for all methods. Every method's barrier is along the path that is lowest by ωB97M-V, which needn't be its own lowest. Rates are Eyring's, with no tunnelling or recrossing. The continuum is that of pure water at 25 °C at every temperature, which is a rough stand-in for a hot or concentrated bath, and its own entropy is counted in the energy. Bringing molecules together costs a gas's entropy here, so a barrier from the separate reactants probably grows too fast with temperature, by roughly 15 kJ/mol in 100 K, and these rates give no reliable activation energy."}, "known_errors": "These calculations missed their check against measurements, in every method. On 31 measured rates of molecules in water, ωB97M-V's barriers are 13 kJ/mol (17%) off on average, which is over a hundredfold in rate. It orders 49 of 53 clearly different pairs of molecules' rates rightly, but its differences are about as far off as the measured ones are large. Against 19 etch rates of Si, Ge and their compounds, each taken as one site's barrier, it's 27 kJ/mol (30%) off, and orders only 16 of 21 clear pairs rightly, so it doesn't predict selectivities. Its 22 activation energies are 30 kJ/mol (51%) too low on average. No molecule tested an oxidation, fluoride's attack on Si, or any bond of Si or Ge but Si–O, and nothing tested HfO₂, ZrO₂, a low-k film or any III–V compound but AlN. For Si–O bonds, ωB97M-V's barriers are 13 kJ/mol (19%) too high on average for four methylsiloxanes with H₃O⁺ and OH⁻, but 30 (30%) too low against six etch rates of silica. Water's own path also runs in such a bath, so a barrier above water's doesn't mean that this etchant slows the step. In our own tests, three new searches in place of the one, with an earlier and less thorough way of following them up, moved 102 barriers by 4 kJ/mol (6%) on average, 13 of them by over 10, and by at most 26. Converging and vibrating the structures again in a triple-zeta basis on every atom moved 21 smaller cases' barriers by 1.2 kJ/mol (1.4%) on average, and by at most 4. The forces leave out the grid's response. Adding it, on a finer grid, moved 34 structures' free energies by 0.3 kJ/mol on average (0.4% of a typical barrier), and by at most 3.", "separate_reactants": {"about": "The zero of every level is the cluster alone at 1 mol/L, and the etchant together with its waters at 1 mol/L, each in the continuum. That leaves out the coming together of HSO₄⁻ and H₃O⁺ from a dilute bath, whose free energy is +13 kJ/mol by ωB97M-V at 1 mol/L, from three waters round each.", "cluster": {"centre": "Si2", "centre's_charge": 2.09, "centre's_neighbours": [{"atoms": "Si2–O6", "group": "O(Si), which leaves", "length_ang": 1.59, "bond_order": 0.78, "charge": -1.02, "hydrogen_bonds_accepted": 0}, {"atoms": "Si2–F1", "group": "F", "length_ang": 1.597, "bond_order": 0.64, "charge": -0.58, "hydrogen_bonds_accepted": 0, "angle_from_the_leaving_atom": 109}, {"atoms": "Si2–F3", "group": "F", "length_ang": 1.596, "bond_order": 0.64, "charge": -0.58, "hydrogen_bonds_accepted": 0, "angle_from_the_leaving_atom": 109}, {"atoms": "Si2–O4", "group": "O(Si)", "length_ang": 1.589, "bond_order": 0.78, "charge": -1.02, "hydrogen_bonds_accepted": 0, "angle_from_the_leaving_atom": 115}], "highest_filled_eV": -11.351, "lowest_empty_eV": 0.655, "imaginary_modes_counted_as_real_per_cm": ["36i"]}, "etchant_with_its_waters": {"molecules": "HSO₄⁻ + H₃O⁺ + 3 H₂O", "highest_filled_eV": -10.392}}, "mechanism": "associative: the centre takes a new group, and the bond breaks afterwards", "lowest_path_found": [{"point": "the reactants' complex", "molecules": "Si₃H₆O₂F₂ + HSO₄⁻ + H₃O⁺ + 3 H₂O", "free_energy_at_25_C_kJ_per_mol": {"ωB97M-V": 32.0, "PBE0-D3(BJ)": 34.8, "r²SCAN-D4": 31.3, "LC-ωPBE-D3(BJ)": 33.3, "ωB97M-V in C-PCM": 30.8}, "energy_without_thermal_terms_by_ωB97M-V_kJ_per_mol": -33.2, "centre": "Si2", "centre's_charge": 2.06, "centre's_neighbours": [{"atoms": "Si2–O6", "group": "O(Si), which leaves", "length_ang": 1.591, "bond_order": 0.78, "charge": -1.01, "hydrogen_bonds_accepted": 0}, {"atoms": "Si2–F1", "group": "F", "length_ang": 1.6, "bond_order": 0.64, "charge": -0.58, "hydrogen_bonds_accepted": 0, "angle_from_the_leaving_atom": 107}, {"atoms": "Si2–F3", "group": "F", "length_ang": 1.604, "bond_order": 0.62, "charge": -0.56, "hydrogen_bonds_accepted": 1, "angle_from_the_leaving_atom": 111}, {"atoms": "Si2–O4", "group": "O(Si)", "length_ang": 1.585, "bond_order": 0.78, "charge": -1.01, "hydrogen_bonds_accepted": 0, "angle_from_the_leaving_atom": 117}]}, {"point": "saddle 1", "what": "Between the two ends of its descents, Si2–O8 forms.", "unstable_mode_per_cm": "144i", "that_mode_mostly_changes": ["Si2–O8"], "free_energy_at_25_C_kJ_per_mol": {"ωB97M-V": 55.9, "PBE0-D3(BJ)": 60.7, "r²SCAN-D4": 55.9, "LC-ωPBE-D3(BJ)": 60.6, "ωB97M-V in C-PCM": 57.5}, "energy_without_thermal_terms_by_ωB97M-V_kJ_per_mol": -11.1, "centre": "Si2", "centre's_charge": 2.01, "centre's_neighbours": [{"atoms": "Si2–O6", "group": "O(Si), which leaves", "length_ang": 1.611, "bond_order": 0.75, "charge": -1.01, "hydrogen_bonds_accepted": 0}, {"atoms": "Si2–F1", "group": "F", "length_ang": 1.642, "bond_order": 0.58, "charge": -0.6, "hydrogen_bonds_accepted": 0, "angle_from_the_leaving_atom": 100}, {"atoms": "Si2–F3", "group": "F", "length_ang": 1.615, "bond_order": 0.61, "charge": -0.56, "hydrogen_bonds_accepted": 1, "angle_from_the_leaving_atom": 116}, {"atoms": "Si2–O4", "group": "O(Si)", "length_ang": 1.607, "bond_order": 0.76, "charge": -1.01, "hydrogen_bonds_accepted": 0, "angle_from_the_leaving_atom": 121}, {"atoms": "Si2–O8", "group": "OH₂", "length_ang": 2.272, "bond_order": 0.21, "charge": -0.69, "hydrogen_bonds_accepted": 1, "angle_from_the_leaving_atom": 81}]}, {"point": "intermediate 1", "what": "an adduct", "molecules": "Si₃H₈O₃F₂ + HSO₄⁻ + H₃O⁺ + 2 H₂O", "free_energy_at_25_C_kJ_per_mol": {"ωB97M-V": 46.9, "PBE0-D3(BJ)": 50.8, "r²SCAN-D4": 45.6, "LC-ωPBE-D3(BJ)": 48.4, "ωB97M-V in C-PCM": 53.9}, "energy_without_thermal_terms_by_ωB97M-V_kJ_per_mol": -27.6, "centre": "Si2", "centre's_charge": 1.98, "centre's_neighbours": [{"atoms": "Si2–O6", "group": "O(Si), which leaves", "length_ang": 1.662, "bond_order": 0.67, "charge": -1.0, "hydrogen_bonds_accepted": 1}, {"atoms": "Si2–F1", "group": "F", "length_ang": 1.699, "bond_order": 0.51, "charge": -0.61, "hydrogen_bonds_accepted": 0, "angle_from_the_leaving_atom": 93}, {"atoms": "Si2–F3", "group": "F", "length_ang": 1.629, "bond_order": 0.61, "charge": -0.59, "hydrogen_bonds_accepted": 0, "angle_from_the_leaving_atom": 116}, {"atoms": "Si2–O4", "group": "O(Si)", "length_ang": 1.641, "bond_order": 0.71, "charge": -1.02, "hydrogen_bonds_accepted": 0, "angle_from_the_leaving_atom": 120}, {"atoms": "Si2–O14", "group": "OH₂", "length_ang": 1.84, "bond_order": 0.43, "charge": -0.7, "hydrogen_bonds_accepted": 0, "angle_from_the_leaving_atom": 91}], "imaginary_modes_counted_as_real_per_cm": ["22i"]}, {"point": "saddle 2", "what": "Between the two ends of its descents, H25 moves from O13 to O6 and H26 moves from O15 to O11.", "unstable_mode_per_cm": "493i", "that_mode_mostly_changes": ["O15–H26", "O11–H26", "O6–H25"], "free_energy_at_25_C_kJ_per_mol": {"ωB97M-V": 56.8, "PBE0-D3(BJ)": 53.8, "r²SCAN-D4": 45.0, "LC-ωPBE-D3(BJ)": 52.0, "ωB97M-V in C-PCM": 57.1}, "energy_without_thermal_terms_by_ωB97M-V_kJ_per_mol": 0.9, "centre": "Si2", "centre's_charge": 1.97, "centre's_neighbours": [{"atoms": "Si2–O6", "group": "O(Si), which leaves", "length_ang": 1.78, "bond_order": 0.5, "charge": -0.95, "hydrogen_bonds_accepted": 1}, {"atoms": "Si2–F1", "group": "F", "length_ang": 1.648, "bond_order": 0.57, "charge": -0.57, "hydrogen_bonds_accepted": 1, "angle_from_the_leaving_atom": 89}, {"atoms": "Si2–F3", "group": "F", "length_ang": 1.692, "bond_order": 0.53, "charge": -0.63, "hydrogen_bonds_accepted": 0, "angle_from_the_leaving_atom": 177}, {"atoms": "Si2–O4", "group": "O(Si)", "length_ang": 1.645, "bond_order": 0.69, "charge": -1.01, "hydrogen_bonds_accepted": 0, "angle_from_the_leaving_atom": 90}, {"atoms": "Si2–O15", "group": "OH", "length_ang": 1.688, "bond_order": 0.64, "charge": -0.8, "hydrogen_bonds_accepted": 1, "angle_from_the_leaving_atom": 88}], "other_changing_bonds": [{"atoms": "O6–H25", "length_ang": 1.329, "bond_order": 0.3}, {"atoms": "O11–H26", "length_ang": 1.14, "bond_order": 0.49}, {"atoms": "O13–H25", "length_ang": 1.11, "bond_order": 0.53}, {"atoms": "O15–H26", "length_ang": 1.279, "bond_order": 0.33}]}, {"point": "intermediate 2", "what": "an adduct", "molecules": "Si₃H₈O₃F₂ + HSO₄⁻ + H₃O⁺ + 2 H₂O", "free_energy_at_25_C_kJ_per_mol": {"ωB97M-V": 49.6, "PBE0-D3(BJ)": 52.8, "r²SCAN-D4": 48.7, "LC-ωPBE-D3(BJ)": 49.2, "ωB97M-V in C-PCM": 50.8}, "energy_without_thermal_terms_by_ωB97M-V_kJ_per_mol": -19.0, "centre": "Si2", "centre's_charge": 1.98, "centre's_neighbours": [{"atoms": "Si2–O6", "group": "OH(Si), which leaves", "length_ang": 1.896, "bond_order": 0.39, "charge": -0.83, "hydrogen_bonds_accepted": 0}, {"atoms": "Si2–F1", "group": "F", "length_ang": 1.637, "bond_order": 0.58, "charge": -0.57, "hydrogen_bonds_accepted": 1, "angle_from_the_leaving_atom": 86}, {"atoms": "Si2–F3", "group": "F", "length_ang": 1.673, "bond_order": 0.55, "charge": -0.62, "hydrogen_bonds_accepted": 0, "angle_from_the_leaving_atom": 178}, {"atoms": "Si2–O4", "group": "O(Si)", "length_ang": 1.637, "bond_order": 0.7, "charge": -1.01, "hydrogen_bonds_accepted": 0, "angle_from_the_leaving_atom": 85}, {"atoms": "Si2–O15", "group": "OH", "length_ang": 1.651, "bond_order": 0.72, "charge": -0.86, "hydrogen_bonds_accepted": 1, "angle_from_the_leaving_atom": 87}]}, {"point": "saddle 3", "what": "Between the two ends of its descents, Si2–O6 breaks.", "unstable_mode_per_cm": "169i", "that_mode_mostly_changes": ["Si2–O6"], "free_energy_at_25_C_kJ_per_mol": {"ωB97M-V": 58.9, "PBE0-D3(BJ)": 64.4, "r²SCAN-D4": 58.6, "LC-ωPBE-D3(BJ)": 63.0, "ωB97M-V in C-PCM": 60.8}, "energy_without_thermal_terms_by_ωB97M-V_kJ_per_mol": -12.6, "centre": "Si2", "centre's_charge": 2.01, "centre's_neighbours": [{"atoms": "Si2–O6", "group": "OH(Si), which leaves", "length_ang": 2.282, "bond_order": 0.2, "charge": -0.86, "hydrogen_bonds_accepted": 0}, {"atoms": "Si2–F1", "group": "F", "length_ang": 1.611, "bond_order": 0.62, "charge": -0.56, "hydrogen_bonds_accepted": 1, "angle_from_the_leaving_atom": 80}, {"atoms": "Si2–F3", "group": "F", "length_ang": 1.635, "bond_order": 0.59, "charge": -0.6, "hydrogen_bonds_accepted": 0, "angle_from_the_leaving_atom": 176}, {"atoms": "Si2–O4", "group": "O(Si)", "length_ang": 1.61, "bond_order": 0.74, "charge": -1.01, "hydrogen_bonds_accepted": 0, "angle_from_the_leaving_atom": 80}, {"atoms": "Si2–O15", "group": "OH", "length_ang": 1.629, "bond_order": 0.75, "charge": -0.87, "hydrogen_bonds_accepted": 1, "angle_from_the_leaving_atom": 82}]}, {"point": "the products' complex", "molecules": "Si₂H₄O₂F₂ + HSO₄⁻ + SiH₄O + H₃O⁺ + 2 H₂O", "free_energy_at_25_C_kJ_per_mol": {"ωB97M-V": 46.0, "PBE0-D3(BJ)": 45.8, "r²SCAN-D4": 42.6, "LC-ωPBE-D3(BJ)": 47.7, "ωB97M-V in C-PCM": 48.3}, "energy_without_thermal_terms_by_ωB97M-V_kJ_per_mol": -19.1, "centre": "Si2", "centre's_charge": 2.06, "centre's_neighbours": [{"atoms": "Si2–O6", "group": "OH(Si), which leaves", "length_ang": 3.904, "bond_order": 0, "charge": -0.87, "hydrogen_bonds_accepted": 1}, {"atoms": "Si2–F1", "group": "F", "length_ang": 1.6, "bond_order": 0.63, "charge": -0.56, "hydrogen_bonds_accepted": 0}, {"atoms": "Si2–F3", "group": "F", "length_ang": 1.597, "bond_order": 0.65, "charge": -0.57, "hydrogen_bonds_accepted": 0}, {"atoms": "Si2–O4", "group": "O(Si)", "length_ang": 1.586, "bond_order": 0.79, "charge": -1.01, "hydrogen_bonds_accepted": 0}, {"atoms": "Si2–O15", "group": "OH", "length_ang": 1.609, "bond_order": 0.78, "charge": -0.89, "hydrogen_bonds_accepted": 1}]}], "barrier": {"at_25_C_kJ_per_mol": {"ωB97M-V": 58.9, "PBE0-D3(BJ)": 64.4, "r²SCAN-D4": 58.6, "LC-ωPBE-D3(BJ)": 63.0, "ωB97M-V in C-PCM": 60.8}, "range_over_the_methods_kJ_per_mol": 5.8, "that_range_as_percent_of_ωB97M-V's_barrier": 10, "by_ωB97M-V_it_runs": "from the separate reactants to saddle 3", "its_parts_by_ωB97M-V_kJ_per_mol": {"energy_in_a_vacuum": -54.2, "the_continuum": 41.5, "zero_point_energy": 10.1, "thermal_enthalpy": -2.8, "minus_T_times_entropy": 64.2}, "the_same_rise_by_the_structures'_B3LYP-D4_kJ_per_mol": 61.2}, "rates": [{"celsius": 25, "barrier_by_ωB97M-V_kJ_per_mol": 58.9, "log10_of_the_rate_per_second_with_1_mol_per_L_of_etchant_with_its_parts_together": {"ωB97M-V": 2.5, "PBE0-D3(BJ)": 1.5, "r²SCAN-D4": 2.5, "LC-ωPBE-D3(BJ)": 1.8, "ωB97M-V in C-PCM": 2.1}}, {"celsius": 80, "barrier_by_ωB97M-V_kJ_per_mol": 70.5, "log10_of_the_rate_per_second_with_1_mol_per_L_of_etchant_with_its_parts_together": {"ωB97M-V": 2.4, "PBE0-D3(BJ)": 1.6, "r²SCAN-D4": 2.5, "LC-ωPBE-D3(BJ)": 1.8, "ωB97M-V in C-PCM": 2.2}}, {"celsius": 160, "barrier_by_ωB97M-V_kJ_per_mol": 87.3, "log10_of_the_rate_per_second_with_1_mol_per_L_of_etchant_with_its_parts_together": {"ωB97M-V": 2.4, "PBE0-D3(BJ)": 1.8, "r²SCAN-D4": 2.5, "LC-ωPBE-D3(BJ)": 1.9, "ωB97M-V in C-PCM": 2.2}}], "net_reaction": {"about": "That bond's reaction with the neutral reagent, between separate molecules in the continuum with no explicit water, each at 1 mol/L but for water, which is pure. Against eight measured equilibria, ωB97M-V's net reactions are 28 kJ/mol (109%) too favourable for the four in which HF replaces a borate's OH, and 6 (47%) off on average for the rest.", "smiles": "F[Si](F)(O[SiH3])O[SiH3] + O >> O[SiH3] + O[Si](F)(F)O[SiH3]", "free_energy_at_25_C_kJ_per_mol": {"ωB97M-V": 6.5, "PBE0-D3(BJ)": 7.6, "r²SCAN-D4": 5.5, "LC-ωPBE-D3(BJ)": 9.4, "CCSD(T)": 9.1, "ωB97M-V in C-PCM": 7.0}, "energy_without_thermal_terms_by_ωB97M-V_kJ_per_mol": 17.1}, "other_saddles_or_held_points": {"about": "These are the structures' own B3LYP-D4 energies, with no thermal terms, above the reactants' complex. None is on the paths above.", "list": [{"between": ["intermediate 1", "an adduct"], "is_a_saddle": true, "energy_kJ_per_mol": 23.9, "changing_bonds_ang": ["O–H 1.18", "O–H 1.23"]}, {"between": ["intermediate 2", "an adduct"], "is_a_saddle": true, "energy_kJ_per_mol": 38.1, "changing_bonds_ang": ["O–H 1.24", "O–H 1.18"]}, {"between": ["an adduct", "an adduct"], "is_a_saddle": true, "energy_kJ_per_mol": 48.6, "changing_bonds_ang": ["O–H 1.20", "O–H 1.05", "O–H 1.44", "O–H 1.21"]}]}, "starts_in_the_search": 9992, "series": ["Si–OSiH₃, with F or OSiH₃ on the centre, in which what changes is the number of OSiH₃ groups on the centre", "Si(OSiH₃)–OSiH₃, with OH or F on the centre, in which what changes is the number of F groups on the centre", "Si(OSiH₃)F₂–OSiH₃ with each etchant"], "structures_ang": {"the separate cluster": ["F 0.261 2.665 0.626", "Si -0.542 1.388 0.104", "F -1.991 1.951 -0.260", "O 0.155 0.840 -1.214", "Si 0.895 -0.224 -2.245", "O -0.681 0.331 1.283", "Si -0.407 -1.057 2.145", "H 0.279 -0.064 -3.579", "H 0.693 -1.600 -1.737", "H 2.336 0.105 -2.293", "H 0.588 -1.880 1.422", "H 0.105 -0.674 3.479", "H -1.691 -1.781 2.269"], "the reactants' complex": ["F 3.518 1.530 1.179", "Si 2.317 0.822 0.393", "F 1.023 1.387 1.153", "O 2.412 -0.744 0.620", "Si 2.728 -2.355 0.425", "O 2.374 1.336 -1.111", "Si 2.145 1.055 -2.733", "O -3.425 0.985 -0.131", "O -0.184 -0.075 -1.153", "S -0.895 -1.353 -1.201", "O -0.508 -2.131 0.129", "O -2.357 -1.163 -1.162", "O -0.469 -2.241 -2.260", "O -3.320 0.514 2.361", "O -0.800 -0.577 2.253", "O -1.383 2.383 -0.793", "H 1.996 -3.102 1.468", "H 2.323 -2.782 -0.929", "H 4.187 -2.551 0.598", "H 3.298 1.683 -3.419", "H 2.139 -0.397 -3.003", "H 0.895 1.701 -3.179", "H -3.422 0.840 0.897", "H -3.076 0.124 -0.533", "H -2.683 1.665 -0.343", "H -0.637 -1.553 0.945", "H -2.414 0.128 2.439", "H -3.315 1.311 2.915", "H -0.485 -1.024 3.055", "H -0.184 0.165 2.113", "H -0.844 1.570 -0.936", "H -0.954 2.848 -0.057"], "saddle 1": ["F 3.242 0.108 0.567", "Si 1.815 0.437 -0.175", "F 1.056 0.976 1.145", "O 1.378 -1.033 -0.657", "Si 1.681 -2.654 -0.531", "O 2.291 1.553 -1.235", "Si 3.641 2.337 -1.793", "O -0.203 1.003 -1.052", "O -1.801 -1.123 -1.396", "S -2.562 -1.947 -0.456", "O -1.538 -2.460 0.652", "O -3.583 -1.160 0.257", "O -3.077 -3.165 -1.040", "O -2.894 0.813 1.826", "O -0.818 -0.631 2.496", "O -1.789 2.623 0.479", "H 3.072 -2.920 -0.970", "H 1.514 -3.087 0.874", "H 0.732 -3.362 -1.414", "H 4.617 1.347 -2.301", "H 3.200 3.231 -2.885", "H 4.245 3.127 -0.695", "H -1.189 2.122 -0.130", "H -0.068 1.355 -1.946", "H -0.797 0.213 -1.160", "H -1.251 -1.748 1.295", "H -3.243 0.117 1.181", "H -2.114 0.349 2.265", "H -0.655 -1.005 3.377", "H -0.022 -0.120 2.261", "H -2.480 1.594 1.255", "H -2.401 3.111 -0.094"], "intermediate 1": ["F 0.553 3.383 -0.713", "Si 0.735 1.792 -0.146", "F 1.177 2.360 1.316", "O 1.801 1.394 -1.329", "Si 2.391 2.098 -2.703", "O -0.882 1.454 -0.332", "Si -2.115 2.459 -0.853", "O -0.368 -3.056 0.029", "O -2.145 -1.353 2.789", "S -0.680 -1.693 3.312", "O -0.270 -2.932 2.629", "O 0.169 -0.560 2.925", "O -0.839 -1.847 4.739", "O 1.050 0.120 0.555", "O 1.813 -1.990 -0.897", "O -1.956 -1.039 0.138", "H 3.242 1.086 -3.368", "H 1.283 2.487 -3.608", "H 3.206 3.290 -2.371", "H -3.338 1.626 -0.805", "H -2.265 3.618 0.053", "H -1.876 2.908 -2.242", "H 0.513 -2.742 -0.364", "H -1.025 -2.284 -0.100", "H -2.143 -1.197 1.795", "H -0.253 -3.092 1.036", "H 0.680 -0.190 1.432", "H 1.334 -0.642 -0.019", "H 2.669 -2.367 -0.632", "H 1.861 -1.869 -1.860", "H -1.523 -0.171 -0.062", "H -2.798 -1.051 -0.345"], "saddle 2": ["F -1.496 0.596 -1.161", "Si -1.159 0.024 0.347", "F -1.455 1.565 0.979", "O -2.359 -0.671 1.233", "Si -3.472 -0.233 2.371", "O -0.776 -1.558 -0.372", "Si -1.455 -3.033 0.022", "O 1.659 2.453 1.360", "O 3.178 -0.253 -1.558", "S 2.490 -1.487 -1.189", "O 2.167 -1.481 0.303", "O 3.220 -2.685 -1.506", "O 1.124 -1.486 -1.896", "O 0.127 2.445 -2.462", "O 0.443 0.115 0.872", "O 2.290 2.195 -1.179", "H -4.207 -1.463 2.744", "H -2.800 0.328 3.567", "H -4.418 0.765 1.817", "H -0.715 -4.017 -0.803", "H -1.261 -3.349 1.453", "H -2.891 -3.077 -0.332", "H 1.125 3.238 1.566", "H 2.400 2.465 1.989", "H 0.240 -1.552 -1.229", "H 1.372 -0.722 0.605", "H -0.515 1.799 -2.108", "H 0.238 2.215 -3.399", "H 0.802 0.988 1.182", "H 1.402 2.291 -1.717", "H 2.621 1.254 -1.301", "H 2.082 2.330 -0.200"], "intermediate 2": ["F -1.491 0.736 -1.088", "Si -1.153 0.150 0.403", "F -1.422 1.643 1.106", "O -2.345 -0.620 1.218", "Si -3.468 -0.300 2.393", "O -0.887 -1.521 -0.452", "Si -1.696 -2.975 -0.091", "O 1.814 2.326 1.457", "O 3.200 -0.224 -1.579", "S 2.501 -1.500 -1.364", "O 2.255 -1.642 0.192", "O 3.300 -2.649 -1.721", "O 1.164 -1.482 -1.987", "O 0.181 2.605 -2.354", "O 0.437 0.077 0.839", "O 2.354 2.184 -1.111", "H -4.419 0.733 1.921", "H -4.184 -1.569 2.649", "H -2.794 0.162 3.629", "H -1.051 -3.958 -0.988", "H -1.471 -3.335 1.321", "H -3.128 -2.838 -0.412", "H 1.353 3.129 1.751", "H 2.583 2.233 2.045", "H -0.115 -1.549 -1.115", "H 1.558 -0.969 0.506", "H -0.487 1.970 -2.030", "H 0.271 2.424 -3.303", "H 0.849 0.902 1.196", "H 1.468 2.346 -1.625", "H 2.650 1.231 -1.283", "H 2.171 2.282 -0.123"], "saddle 3": ["F -1.861 0.820 -1.111", "Si -1.451 0.466 0.406", "F -1.936 1.881 1.067", "O -2.402 -0.587 1.168", "Si -3.538 -0.785 2.360", "O -0.826 -1.463 -0.640", "Si -1.146 -2.977 0.005", "O 1.289 2.915 1.060", "O 3.438 0.109 -0.967", "S 2.696 -1.159 -0.915", "O 2.056 -1.261 0.533", "O 3.541 -2.324 -1.018", "O 1.560 -1.151 -1.856", "O 0.490 1.291 -2.821", "O 0.142 0.514 0.746", "O 2.228 2.390 -1.338", "H -3.661 -2.239 2.598", "H -3.090 -0.094 3.591", "H -4.829 -0.226 1.901", "H -0.344 -3.954 -0.769", "H -0.757 -3.032 1.432", "H -2.587 -3.261 -0.145", "H 1.984 3.013 1.733", "H 0.701 3.681 1.174", "H -0.006 -1.373 -1.188", "H 1.328 -0.573 0.657", "H -0.412 1.313 -2.458", "H 0.808 0.381 -2.632", "H 0.527 1.403 0.977", "H 1.444 2.068 -1.938", "H 2.759 1.544 -1.170", "H 1.857 2.671 -0.442"], "the products' complex": ["F -1.471 0.793 -0.191", "Si -1.261 0.310 1.320", "F -1.772 1.551 2.186", "O -2.168 -0.949 1.647", "Si -2.916 -2.400 1.357", "O 0.412 3.524 -0.135", "Si -0.513 3.638 -1.522", "O 2.077 1.522 0.456", "O 2.235 -2.532 -0.304", "S 0.990 -3.064 0.279", "O 0.954 -2.553 1.789", "O 0.993 -4.505 0.403", "O -0.196 -2.505 -0.373", "O -0.022 -0.604 -2.387", "O 0.291 0.020 1.627", "O 2.308 -0.202 -1.472", "H -3.194 -2.537 -0.087", "H -2.064 -3.500 1.851", "H -4.188 -2.372 2.115", "H -1.957 3.649 -1.192", "H -0.171 4.878 -2.259", "H -0.158 2.447 -2.319", "H 2.876 1.809 0.927", "H 1.555 2.339 0.233", "H 0.376 4.236 0.523", "H 0.777 -1.569 1.807", "H -0.620 0.116 -2.129", "H -0.203 -1.323 -1.736", "H 1.023 0.603 1.252", "H 1.373 -0.241 -1.923", "H 2.365 -1.092 -0.989", "H 2.268 0.515 -0.753"]}, "run_times": ["search by a learned potential (OrbMol-v2) plus a model of solvation (32 atoms): 883 s on 32 vCPUs (AMD EPYC).", "convergence of saddles, with the descents to their ends, by B3LYP-D4 in C-PCM water, in PySCF, 6 runs (32 atoms): 608 to 1,197 s each on 16 vCPUs (AMD EPYC, Intel Xeon).", "relaxation of the lowest candidates by B3LYP-D4 in C-PCM water, in PySCF, 5 runs (32 atoms): 72 to 984 s each on 16 vCPUs (AMD EPYC, Intel Xeon).", "vibrations by B3LYP-D4 in C-PCM water, in PySCF, 7 runs (32 atoms): 1,138 to 1,721 s each on 32 vCPUs (AMD EPYC, Intel Xeon).", "search by a learned potential (OrbMol-v2) plus a model of solvation, 2 runs (13 to 19 atoms): 125 to 861 s each on 16 vCPUs (AMD EPYC).", "relaxation of the lowest candidates by B3LYP-D4 in C-PCM water, in PySCF, 4 runs (3 to 13 atoms): 17 to 294 s each on 4 vCPUs (AMD EPYC).", "vibrations by B3LYP-D4 in C-PCM water, in PySCF, 2 runs (13 to 19 atoms): 110 to 285 s each on 16 vCPUs (AMD EPYC, Intel Xeon).", "relaxation of the lowest candidates by B3LYP-D4 in C-PCM water, in PySCF (19 atoms): 231 s on 8 vCPUs (AMD EPYC).", "search by a learned potential (OrbMol-v2) plus a model of solvation, 3 runs (3 to 10 atoms): 10 to 237 s each on 4 vCPUs (AMD EPYC, Intel Xeon).", "vibrations by B3LYP-D4 in C-PCM water, in PySCF, 3 runs (3 to 10 atoms): 7 to 150 s each on 4 vCPUs (AMD EPYC, Intel Xeon).", "def2-TZVPD single points in PySCF, in four functionals in SMD water, and in ωB97M-V also in C-PCM and a vacuum, 7 runs (32 atoms): 1,033 to 1,325 s each on 8 vCPUs (AMD EPYC).", "def2-TZVPD single points in PySCF, in four functionals in SMD water, and in ωB97M-V also in C-PCM and a vacuum, 5 runs (3 to 19 atoms): 18 to 340 s each on 4 vCPUs (AMD EPYC, Intel Xeon)."]}